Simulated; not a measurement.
{"step": "Si–H + H in a bond of the channel → bare Si + H₂, in a cell of charge −1", "site": "a dangling bond on Si, backed by two Si and one O", "place": "0.5 Å into the Si from interface 1, the upper (001) face of Si under SiO₂", "stack": "HfO₂/SiO₂ on Si(001) (model 2)", "series": ["H that takes the H off one passivated site (at H100, a dangling bond on Si, backed by two Si and one O) in a stack of HfO₂/SiO₂ on Si(001) (model 2), by that H"], "model": "The clean cell has 289 atoms and is 10.9 × 10.9 Å in the plane. It repeats 16 Å of Si, 6 Å of amorphous SiO₂, 11 Å of amorphous HfO₂ and 6 Å of amorphous SiO₂, with no vacuum. The cell is a periodic stack of 16 Å of Si(001), at its own r²SCAN lattice in the plane, and 11 Å of amorphous HfO₂, of about 9.3 g/cm³, with 6 Å of amorphous SiO₂ between them on each side. The channel's two faces have 24 Si–O and 4 Si–H bonds, and 2 Si–Si between their own atoms. The film has just enough oxygen to close every shell. The learned potentials NEP89 and PET-MAD melted the film and cooled it over about 160 ps, with restraints that kept the faces' chosen bonds, the layers and a small dipole, and kept it from crystallising. It was chosen from several such quenches for a clean gap and a weak field in the channel, in r²SCAN. r²SCAN made and undid 48 defects in it, to let it settle, and relaxed its atoms and its period. A real interface has many local structures, and this is only one model. The disorder of so small a cell leaves a built-in field of about 0.6 V/nm in the film, in HSE06, which shifts its levels with depth.", "method": "Plane-wave PAW DFT in our DFT code, with waves that fade out about a cutoff of 510 eV and end at 561, the one k-point (¼, ¼, ¼) and 0.01 eV of Gaussian smearing. A model of springs sketched routes for this step, with its possible partners and the sides from which they meet. A learned potential followed those, and proposed 3 routes. The meta-GGA r²SCAN took a single point at each one's top, and relaxed the ends of each, with all atoms free in a fixed lattice. It ran a climbing-image nudged elastic band of five inner images on 2 of them, and the one with about the lowest top is given, with a preference for the named bonds and for low ends. The screened hybrid HSE06 then relaxed that route's ends and band again. The values in the double range-separated hybrid HISS are single points on HSE06's structures. A charge's periodic images are removed by this study's own solution of Komsa and Pasquarello's model for layered dielectrics. A band edge is the bulk's in the same functional, lined up by the potential in its layer. Every functional's start, top and end were solved with a search for lower electronic states. This is one step at one site of one model, and another mechanism can be lower. The energies have no vibrations, tunnelling or temperature.", "known_errors": "Against 10 measured activation energies of H₂'s reaction with dangling bonds and of the H's loss, with zero-point terms, HSE06 was 0.35 eV off on average (16% of their size). That missed our marks, but beat predicting no change between like cases. The others' mean misses were: HISS 0.36 eV (17%), r²SCAN 0.39 eV (18%). At the Si and Ge of a channel, its barriers counted from H₂ in the gas were on average 0.33 eV too low (21%), and its energies to free an H atom 0.48 eV too high (18%). Some of the measured barriers count from H₂ dissolved in the oxide, which could move that first error by 0.1 eV (6%) either way. Those are all in Si, SiGe, SiC or SiO₂, and no other material's, passivant's or step's energy was checked. This stack's HSE06 barrier for holes from Si into amorphous SiO₂, as a mean over its interfaces, is 0.63 eV (14%) under the median of 4 laboratories' measurements. This stack's HSE06 barrier for holes from amorphous HfO₂ into amorphous SiO₂, as a mean over its interfaces, is 0.32 eV (32%) under the median of 2 laboratories' measurements. This stack's HSE06 barrier for electrons from the valence edge of Si into amorphous SiO₂, as a mean over its interfaces, is 0.60 eV (14%) under the median of 2 laboratories' measurements. In 162 cases drawn at random, a wider search from another seed found a top over 0.1 eV lower in r²SCAN for 11, by up to 1.05 eV (65% of its barrier). In 124 cases, VASP's r²SCAN barrier on the same structures differed by 0.01 eV on average (0.9%). A site alone was relaxed once from the clean stack's structure, with no search for lower forms. ", "notes": ["In HSE06 and r²SCAN H291 starts on Si92 alone, and not midway in a bond.", "In HSE06 and r²SCAN the program warned that an end may lie above its minimum, which would make the barrier from it too low.", "In r²SCAN another route's start, with the reactants placed otherwise, lies 0.18 eV under this one's, so the barrier from there is that much higher.", "In r²SCAN another route's end, with the products placed otherwise, lies 0.10 eV under this one's, so the barrier from there is that much higher."], "conventions": "The reaction energy is the end's less the start's. Each is this route's own local minimum, with the reactants or the products side by side, and their lowest form can lie well under it. Atoms keep their numbers in the clean stack, but for added ones and the site's own H, which follow those, and z runs across the layers. Each near atom is given in one periodic image, so a bond may cross the cell's edge. An IAO charge is an atom's charge in our DFT code's intrinsic atomic orbitals. This thin cell's gap is wider than the bulk's, so it can hold a carrier on atoms that it would leave in a thick layer.", "bonds_in_HSE06": {"broken": ["Si89–H290", "Si92–H291"], "formed": ["Si84–Si92", "H290–H291"]}, "barrier_eV": {"HSE06": 1.21, "HISS": 1.42, "r²SCAN": 1.14}, "reverse_barrier_eV": {"HSE06": 1.01, "HISS": 1.16, "r²SCAN": 0.96}, "reaction_energy_eV": {"HSE06": 0.21, "HISS": 0.26, "r²SCAN": 0.18}, "eV over the neutral dangling bond alone, H₂ in the gas and an electron at the conduction edge of Si": {"start": {"HSE06": -0.12, "HISS": -0.13, "r²SCAN": -0.05}, "top": {"HSE06": 1.09, "HISS": 1.29, "r²SCAN": 1.09}, "end": {"HSE06": 0.08, "HISS": 0.13, "r²SCAN": 0.13}}, "agreement_of_the_functionals": {"spread_of_the_barrier": "0.28 eV, or 23% of HSE06's barrier", "all_give_the_reaction_energy_one_sign": true}, "paths": {"HSE06": {"distance_along_it_angstrom": [0.0, 1.2, 1.91, 2.78, 3.5, 4.49, 5.15], "uncorrected_energy_eV": [0.0, -0.04, 0.15, 1.18, 0.59, 0.23, 0.17], "lengths_angstrom": {"Si83–H291": [3.03, 2.9, 2.78, 2.69, 3.03, 3.71, 4.15], "Si84–Si92": [3.04, 2.52, 2.52, 2.42, 2.33, 2.33, 2.34], "Si89–H290": [1.49, 1.49, 1.49, 1.74, 2.14, 2.56, 2.72], "Si92–H291": [1.5, 1.52, 1.52, 1.84, 2.4, 2.94, 3.42], "H290–H291": [2.43, 2.72, 2.04, 1.02, 0.76, 0.75, 0.75]}}, "r²SCAN": {"distance_along_it_angstrom": [0.0, 1.0, 1.72, 2.6, 3.28, 4.19, 4.94], "uncorrected_energy_eV": [0.0, -0.03, 0.16, 1.1, 0.6, 0.23, 0.14], "lengths_angstrom": {"Si83–H291": [3.06, 2.88, 2.79, 2.68, 3.0, 3.69, 4.15], "Si84–Si92": [3.08, 2.57, 2.52, 2.43, 2.33, 2.33, 2.34], "Si89–H290": [1.49, 1.49, 1.49, 1.74, 2.13, 2.48, 2.8], "Si92–H291": [1.5, 1.52, 1.52, 1.84, 2.39, 2.97, 3.35], "H290–H291": [2.47, 2.69, 2.04, 1.02, 0.77, 0.75, 0.75]}}}, "hydrogen's_vibrations_in_r²SCAN": {"moving_atoms_with_all_others_held": ["H290", "H291"], "harmonic_modes_per_cm": {"start": [668, 746, 821, 863, 2081, 2130], "top": ["677i", 640, 794, 1093, 1135, 1397], "end": [210, 222, 319, 389, 449, 4296]}, "zero_point_energy_to_add_eV": {"barrier": {"H": -0.139, "D": -0.099}, "reverse_barrier": {"H": -0.051, "D": -0.036}, "reaction_energy": {"H": -0.088, "D": -0.062}}}, "rates": {"about": "Estimates as (kT/h) exp(−barrier/kT), with any zero-point term above, and with no entropy or tunnelling. They are for atoms that already lie as at that end, so the supply of a reactant isn't in them. A barrier under 0.15 eV has none, nor has a path with no top between its ends, or an end that is held or that lies over a dip. The isotope ratio is from the harmonic partition functions of the modes above. An error of 0.1 eV is a factor of 18 at 125 °C, and of 6 at 400 °C.", "forward at 125 °C": {"log10_per_second": {"HSE06": -0.6, "HISS": -3.3, "r²SCAN": 0.2}, "spread_in_decades": 3.5, "rate_over_that_with_D_for_every_moving_H": 3.5}, "forward at 400 °C": {"log10_per_second": {"HSE06": 5.1, "HISS": 3.6, "r²SCAN": 5.7}, "spread_in_decades": 2.1, "rate_over_that_with_D_for_every_moving_H": 2.2}, "reverse at 125 °C": {"log10_per_second": {"HSE06": 0.8, "HISS": -1.1, "r²SCAN": 1.4}, "spread_in_decades": 2.5, "rate_over_that_with_D_for_every_moving_H": 3.2}, "reverse at 400 °C": {"log10_per_second": {"HSE06": 6.0, "HISS": 4.8, "r²SCAN": 6.3}, "spread_in_decades": 1.5, "rate_over_that_with_D_for_every_moving_H": 2.5}}, "electrons_in_HSE06": {"gap of Si, eV": 1.13, "start": {"iao_charges": {"H290": -0.11, "H291": -0.19, "Si89": 0.65, "Si83": -0.14, "Si92": 1.11}, "localised orbitals over the valence edge of Si": [{"eV": 0.77, "spin": "both", "filling": 1.0, "largest_shares": {"Si84": 0.33, "Si79": 0.05}}]}, "top": {"iao_charges": {"H290": 0.01, "H291": -0.17, "Si89": 0.38, "Si83": -0.17, "Si92": 1.0}, "localised orbitals over the valence edge of Si": [{"eV": 0.57, "spin": "both", "filling": 1.0, "largest_shares": {"Si89": 0.19, "Si83": 0.13, "H291": 0.12, "H290": 0.09}}]}, "end": {"iao_charges": {"H290": 0.01, "H291": -0.04, "Si89": 0.18, "Si83": -0.14, "Si92": 1.06}, "localised orbitals over the valence edge of Si": [{"eV": 0.73, "spin": "both", "filling": 1.0, "largest_shares": {"Si89": 0.41, "Si86": 0.09, "Si83": 0.09, "H290": 0.06}}]}}, "ends_in_HSE06": {"start": [{"atom": "H290", "bonds_angstrom": {"Si89": 1.489}}, {"atom": "H291", "bonds_angstrom": {"Si92": 1.497}}, {"atom": "Si89", "bonds_angstrom": {"H290": 1.489, "O97": 1.659, "Si86": 2.3, "Si83": 2.328}, "bond_angles_degrees": [105.3, 106.3, 109.6, 110.7, 111.8, 112.8]}, {"atom": "Si83", "bonds_angstrom": {"Si92": 2.32, "Si89": 2.328, "Si74": 2.351, "Si75": 2.358}, "bond_angles_degrees": [95.3, 103.0, 108.4, 112.1, 113.3, 123.2]}, {"atom": "Si92", "bonds_angstrom": {"H291": 1.497, "O103": 1.64, "O98": 1.642, "Si83": 2.32}, "bond_angles_degrees": [101.2, 102.3, 103.0, 112.1, 116.4, 118.6]}], "end": [{"atom": "H290", "bonds_angstrom": {"H291": 0.749}}, {"atom": "H291", "bonds_angstrom": {"H290": 0.749}}, {"atom": "Si89", "bonds_angstrom": {"O97": 1.718, "Si86": 2.384, "Si83": 2.397}, "bond_angles_degrees": [96.3, 98.2, 98.3]}, {"atom": "Si83", "bonds_angstrom": {"Si92": 2.333, "Si75": 2.345, "Si74": 2.349, "Si89": 2.397}, "bond_angles_degrees": [100.2, 108.0, 108.9, 110.9, 112.3, 115.6]}, {"atom": "Si92", "bonds_angstrom": {"O103": 1.638, "O98": 1.645, "Si83": 2.333, "Si84": 2.337}, "bond_angles_degrees": [105.5, 106.0, 107.6, 108.5, 111.3, 117.4]}]}, "near_atoms_in_HSE06_angstrom": {"start": {"H291": [0.1, 0.21, 0.42], "H290": [-1.57, 1.87, -0.15], "Si92": [0.62, -0.69, -0.65], "O98": [2.19, -0.23, -0.76], "O103": [0.34, -2.17, 0.0], "Si89": [-2.18, 1.17, -1.32], "Si83": [-0.6, -0.05, -2.51], "O221": [-1.8, -2.13, 1.53], "O97": [-3.23, 0.05, -0.69], "Si216": [-0.65, -3.07, 0.87], "Si93": [3.1, 1.07, -1.15], "O253": [2.29, 0.44, 2.71], "O104": [3.29, 1.84, 0.3], "O241": [2.07, -2.1, 2.42], "O180": [-1.27, -0.7, 3.64], "Si201": [-2.37, -1.58, 2.91], "O136": [1.78, 2.89, 2.44], "Si74": [0.77, 1.28, -3.88], "Si84": [1.93, -2.7, -2.52], "Si270": [1.81, 1.73, 3.53], "Si131": [2.91, -0.96, 3.18], "O199": [0.41, 1.3, 4.28], "Si75": [-1.93, -1.54, -3.77], "Si96": [-4.44, -1.0, -1.01], "Si86": [-3.35, 2.66, -2.64], "O105": [-4.68, 3.31, 0.25], "Si94": [-4.41, 4.11, -1.16], "Si72": [-3.29, -0.17, -5.15], "Si78": [-4.71, 1.23, -3.88]}, "top, those over 0.1 Å from the start": {"H291": [0.0, 0.0, 0.0], "H290": [-0.69, 0.75, -0.03], "Si92": [0.86, -1.15, -1.14], "O103": [0.36, -2.36, -0.11], "Si89": [-1.99, 1.11, -1.13], "Si83": [-0.63, -0.08, -2.61], "O221": [-1.7, -2.03, 1.51], "Si84": [2.08, -2.73, -2.52], "Si86": [-3.2, 2.58, -2.52]}, "end, those over 0.1 Å from the start": {"H291": [0.26, 0.42, 1.51], "H290": [-0.25, 0.85, 1.16], "Si92": [0.95, -1.29, -1.38], "O98": [2.05, -0.21, -0.82], "O103": [0.29, -2.07, -0.1], "Si89": [-1.97, 1.18, -0.92], "O253": [2.39, 0.49, 2.77], "Si84": [2.17, -2.85, -2.61], "Si86": [-3.16, 2.5, -2.51], "Si94": [-4.31, 4.02, -1.18]}}, "other_routes_in_r²SCAN": ["Its top lies 0.08 eV over the given one's."], "run_times": ["r²SCAN relaxation in our DFT code (289 atoms): 183 s on 16 vCPUs (AMD EPYC).", "r²SCAN single point with a search for lower states in our DFT code, 5 runs (288 to 290 atoms): 187 to 580 s each on 32 vCPUs (AMD EPYC, Intel Xeon).", "sketches of the reaction's routes from a model of springs: 3 s on 2 vCPUs (AMD EPYC).", "searches for saddles and their ends with a learned potential, and not DFT (290 atoms): 84 s on one shared H100.", "r²SCAN single point in our DFT code, 3 runs (290 atoms): 73 to 295 s each on 16 vCPUs (AMD EPYC, AMD EPYC 9755, Intel Xeon).", "r²SCAN relaxation of a reaction's end in our DFT code, 7 runs (288 to 290 atoms): 268 to 596 s each on 16 vCPUs (AMD EPYC, Intel Xeon, Intel Xeon 6975P-C).", "r²SCAN elastic band in our DFT code, 2 runs (290 atoms): 929 to 1,344 s each on 32 vCPUs (AMD EPYC).", "HSE06 relaxation in our DFT code (289 atoms): 627 s on 32 vCPUs (AMD EPYC).", "HSE06 single point with a search for lower states in our DFT code, 2 runs (288 to 289 atoms): 57 to 73 s each on one H200.", "HSE06 relaxation of a reaction's end in our DFT code, 2 runs (290 atoms): 414 to 587 s each on 32 vCPUs (AMD EPYC).", "HSE06 elastic band in our DFT code (290 atoms): 201 s on one H100.", "HSE06 single point with a search for lower states in our DFT code, 3 runs (290 atoms): 76 to 79 s each on one H100.", "HSE06 relaxation of a reaction's end in our DFT code (288 atoms): 33 s on one H200.", "HISS single point with a search for lower states in our DFT code, 3 runs (290 atoms): 95 to 100 s each on one H100.", "HISS single point with a search for lower states in our DFT code, 2 runs (288 to 289 atoms): 76 to 122 s each on one H200.", "r²SCAN displacements of hydrogen in our DFT code, 3 runs (290 atoms): 503 to 835 s each on 16 vCPUs (AMD EPYC)."]}